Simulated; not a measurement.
{"formula": "YOF", "space_group": "R-3m", "property": "surface energy and band edges", "of": {"face": "(0 0 0 1)", "termination": "F, with Y at 1.05 Å beneath it as cut"}, "method": {"name": "r²SCAN on a slab, with HSE06 for the band edges that are marked so", "program": "dft", "known_error": "In our tests on ten faces, ionisation energies were on average 0.4 eV off in HSE06 and 0.8 in r²SCAN, and up to 1.1 and 1.7 too low (MgO), and seven faces' affinities 0.3 and 0.4 eV off on average, and up to 0.9 and 1.2; the surface energy is untested."}, "notes": ["The cut breaks 16.0 Y–F (2.42 Å) bonds per nm², for the two new faces together.", "The slab is bare and stoichiometric. A learned potential (PET-OMat) chose its cut and starting positions, from which r²SCAN relaxed it, with its middle held. A reconstruction may have been missed.", "The remaining notes are on the crystal's structure and ground state.", "The gap in r²SCAN is typically 20 to 30% too narrow, by our tests."], "structure": {"cell": {"a": 3.797, "c": 18.904}, "sites": [["Y", "6c", 0, 0, 0.2415], ["O", "6c", 0, 0, 0.1213], ["F", "6c", 0, 0, 0.3695]], "relaxed_in": "r²SCAN", "starting_structure": "a measured one from the Crystallography Open Database", "slab": {"atoms": 18, "thickness_A": 18.9, "surface_cell": {"a": 3.8, "b": 3.8, "gamma": 120.0}}}, "values": {"surface_energy_J_per_m2": 0.52, "ionisation_energy_eV": 6.8, "electron_affinity_eV": 1.31, "ionisation_energy_hse06_eV": 7.54, "electron_affinity_hse06_eV": 0.89, "gap_at_face_eV": 5.49, "tensile_surface_stress_averaged_over_directions_N_per_m": 2.1, "outer_atoms_move_out_from_slab_middle_A": {"F": -0.01}}, "ground_state": {"method": "r²SCAN", "program": "dft", "energy_above_hull_meV_per_atom": 0, "magnetic_order": "none"}, "run_times": {"this_property": ["The learned potential PET-OMat, screening and relaxations of candidate slabs, 3 runs (at most 128 atoms): from 40 s (1 face) to 2.4 min (13 faces) on 16 vCPUs (AMD EPYC), summing to 3.8 min.", "r²SCAN relaxation in a fixed cell, 2 runs (25 k-points, cell with vacuum): 15 s (12 atoms, 3 steps) and 49 s (18 atoms, 4 steps) on 4 vCPUs.", "r²SCAN relaxation in a fixed cell, 4 runs (15 k-points, cell with vacuum): from 21 s (30 atoms, 5 steps) to 1.8 min (42 atoms, 6 steps) on 16 vCPUs, summing to 3.4 min.", "r²SCAN single point, 10 runs: from 2 s (6 atoms, 144 k-points) to 76 s (30 atoms, 18 k-points, cell with vacuum) on 4 vCPUs, summing to 3.7 min.", "r²SCAN single point, 2 runs (42 atoms, 18 k-points, cell with vacuum): 21 to 33 s each on 16 vCPUs (Intel Xeon).", "r²SCAN single point with band energies, 3 runs: from 1 s (6 atoms, 108 k-points, bands at 1 k-point) to 26 s (18 atoms, 36 k-points, bands at 16 k-points, cell with vacuum) on 4 vCPUs, summing to 29 s.", "r²SCAN single point with band energies, 2 runs (42 atoms, 18 k-points, cell with vacuum): 68 s (bands at 26 k-points) and 72 s (bands at 32 k-points) on 16 vCPUs (AMD EPYC).", "HSE06 single point with band energies (6 atoms, 64 k-points, bands at 2 k-points): 7 s on 16 vCPUs (AMD EPYC).", "HSE06 single point, 3 runs (cell with vacuum): from 17 s (12 atoms, 16 k-points) to 4.0 min (30 atoms, 8 k-points) on 16 vCPUs, summing to 7.7 min.", "Together these used 5.2 vCPU-hours.", "These runs were for 3 cuts of its faces together."]}}